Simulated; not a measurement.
{"formula": "SnSe", "space_group": "Pnma", "property": "the gap in a hybrid whose share of exact exchange follows the crystal's screening", "method": {"name": "a dielectric-dependent hybrid, starting from the crystal as relaxed in r²SCAN+rVV10", "program": "dft", "run_in": "DD-r²SCANH with spin–orbit coupling", "in_general": "DD-r²SCANH is r²SCAN with a share 1/ε∞ of exact exchange at every range. Elements beyond Ni bring spin–orbit coupling, except beside some lanthanides. Zero-point motion, narrowing wide gaps by up to 1 eV, is omitted. Allowing for both, over 39 solids (Riemelmoser et al., 2026, Nat. Commun. 17, 8323) its mean error was 0.1 eV for gaps under 4.5 eV and 0.4 above. HSE06 rivals it only below 2 eV. The DFT code gives the permittivity and the levels, and our own scripts find the band edges among them.", "caveats": ["This hybrid has no fitted number, but its authors chose r²SCAN as its base by agreement with measured band gaps, and this crystal may have been among those compared."]}, "structure": {"cell": {"a": 11.528, "b": 4.121, "c": 4.576}, "sites": [["Sn", "4c", 0.1179, 0.25, 0.1161], ["Se", "4c", 0.3536, 0.25, 0.0145]], "relaxed_in": "r²SCAN+rVV10", "starting_structure": "a calculated one from the Materials Project"}, "values": {"band_gap_by_DD-r²SCANH_in_eV": 1.1, "excess_of_the_least_direct_gap_over_the_band_gap_by_DD-r²SCANH_in_eV": 0.3, "electronic_permittivity_by_r²SCAN": 15.09}, "notes_on_the_results": {"notes": ["The DFT code calculated the crystal as relaxed in r²SCAN+rVV10, with no atom moved, in the dielectric-dependent hybrid DD-r²SCANH, which here is r²SCAN with 6.6% exact exchange at every range.", "That share is the inverse of the electronic permittivity, which by perturbation theory in r²SCAN is 15.1, the mean of the principal values 14.3, 14.7 and 16.3.", "Band gap in DD-r²SCANH, with spin–orbit coupling: 1.10 eV, indirect, from a point near k = (0, 0, 0.33) to a point near k = (0, 0.33, 0). The least direct gap is 1.40 eV, at a point near k = (0, 0.32, 0). Without the coupling the band gap is 1.13 eV. The change that the coupling makes was found on a coarser k-mesh. Here k is in the reciprocal axes of the conventional cell."]}, "run_times": {"this_calculation": ["r²SCAN DFPT permittivity and Born charges with their ground state (8 atoms, 100 k-points, 1,008-point k-mesh for the field's response in a reduced basis): 3.1 min on 16 vCPUs (Intel Xeon).", "r²SCAN-based global hybrid single point with band energies, 2 runs (8 atoms): 79 s (72 k-points, bands at 7 k-points) and 2.5 min (24 k-points, bands at 8 k-points) on 16 vCPUs.", "r²SCAN+SOC single point with band energies (8 atoms, 32 k-points, with a search for the band edges over many further k-points): 3.0 min on 16 vCPUs (Intel Xeon).", "r²SCAN-based global hybrid+SOC single point with band energies (8 atoms, 24 k-points, bands at 2 k-points): 10 min on 16 vCPUs (Intel Xeon).", "Together these used 5.4 vCPU-hours."]}}